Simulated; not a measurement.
{"series": "Guests making the same hops into vacancies of amorphous Ta₅₀Si₂₀N₃₀, in which only the guest changes", "guest": "Ti", "host": "amorphous Ta₅₀Si₂₀N₃₀", "what": "One Ti atom on a site of Ta, hopping into a vacancy of that site's element beside it. A real glass needn't diffuse by vacancies, which can close up, above all when it's warm.", "method": "Plane-wave PAW DFT in our DFT code, in neutral cells at the host's own lattice, with a Gaussian smearing of 0.1 eV and no vibrational terms. r²SCAN relaxed the atoms to about 0.025 eV/Å, and ran climbing-image elastic bands to 0.06, at the one k-point (¼, ¼, ¼) and without the program's default test that a top has only one unstable direction. Its energies are single points with a search for lower electronic states, on a shifted 2×2×2 mesh, with a smooth cutoff centred on 510 eV, and are extrapolated to no smearing. PBEsol and RPBE have the same structures, scaled to the host's volume in that functional, with no relaxation or search of their own, so a very low barrier can come out negative. They start from r²SCAN's state, or for a foreign guest from V to Ni afresh, with a moment on it.", "search": "The learned potential PET-MAD-S 1.6 tried 24 random vacancies, each with up to three of its nearest like atoms. 23 stayed open at both ends of a hop with a barrier, and each took its easiest such hop. r²SCAN ran 12 of them for the host's own atom, and these are among those that it confirmed. So they aren't a fair sample of all its sites, and probably favour that atom over a guest. A guest starts from that atom's band. The potential also relaxed three bowed paths for it, and r²SCAN ran the lowest that went another way, if that was about as low. Other neighbours' hops, and the vacancy's way back round the guest, weren't tried.", "definitions": "The substitution energy is that of exchanging a host atom for the guest, with both elements as reservoirs. It and the binding count from any lower state to which the host relaxed once its atom was put back (host_settled_by_eV). A vacancy's formation energy is against its own element too. The binding is positive where the guest makes the vacancy cheaper to form. The barrier is the path's top over its start. The activation over the host's own atom is the guest's barrier, less that atom's on the same hop and less the binding. An element's reference is its crystal, relaxed in each functional: hexagonal close-packed Ti; body-centred cubic Ta. A rate is (kT/h) exp(−barrier/kT), with that prefactor assumed, for a guest that is already at the start. It ignores the hop back, and so is no rate of diffusion. Neighbours lie within 0.45 Å of the sum of the two covalent radii. Charges and volumes are Bader's, and are null where the program warned of unstable basins at or beside the guest, and for Be, whose charges proved erratic. Moments are Hirshfeld's, and in a host that is otherwise no magnet a small one on the cell alone may be an artefact. atoms_near lists those within 3.6 Å of the guest, by their x, y and z from it in Å. band is at the one k-point, and gives each image's distance of the guest from its start in Å, and its energy in eV. Of the other bands, an unfinished one was usually stopped as too high, so its top is no saddle, and one to no well ends under 0.05 eV below its top. band's_warnings are the program's own codes. estimated_change_at_a_relaxed_volume_eV comes from the pressures and the bulk modulus, and isn't included in any value.", "lab_check": "This sort of host hasn't been checked. In metallic glasses, changes between guests in the main method's mean activation over the host's own atom missed those in measured activation energies of diffusion by 105% of their size.", "known_errors": "Sites differ, and one guest's barriers in one host scatter by a median 60% of their mean. A missed path leaves a barrier too high. Twice as many bowed paths from another seed moved 48 barriers by a mean of 0.000 eV (0.0% of their mean size). Going from the one k-point to the mesh moved 1309 barriers of voids and vacancies by a mean of 0.05 eV (5% of their mean size), and a 3×3×3 mesh then moved 16 voids' barriers by a mean of 0.02 eV (1% of their mean size). VASP's r²SCAN, on the same structures, differed from 23 barriers by a mean of 0.005 eV (0.5% of their mean size). The test of a top's order left 13 voids' barriers unchanged, 12 of them in metallic glasses. Three more, in trial cells of nitrides, gave no comparison, as the repeat found a lower start. No larger cell was tried.", "the_host": {"cells": "3 periodic cells with no surface, chosen from four or five for a low energy and no strong Bragg peak, though so small a cell can be partly ordered or demixed. Learned potentials quenched them from the melt (NEP89, under 1 GPa, at about 9, 30 and 100 K/ps), with springs to keep hot anions from pairing. The learned PET-MAD-S 1.6 annealed each briefly and kept whichever of 750 or more local disturbances, swaps of unlike atoms among them, lowered it, and r²SCAN relaxed it to about zero stress. Such a glass can still settle further, and a deposited film can be more porous, less pure or crystalline.", "atoms_in_a_cell": {"N": 33, "Si": 22, "Ta": 55}, "in_r²SCAN_without_spin": {"density_g_cm3": 12.28, "one_cell's_rough_bulk_modulus_GPa": 220, "states_at_the_Fermi_level_per_eV_and_atom": 0.37, "mean_Bader_charges_e": {"N": -1.72, "Si": -0.85, "Ta": 1.37}}}, "over_the_hops": {"on_Ta_sites": {"substitution_energy_eV": {"count": 4, "mean": {"r²SCAN": -0.78, "PBEsol": -0.73, "RPBE": -0.73}, "r²SCAN's_range": [-0.98, -0.7], "r²SCAN's_standard_error": 0.07, "methods'_agreement_beyond_0.05_eV": {"on_each_member's_sign": {"agree": 4, "disagree": 0}, "on_each_pair's_order": {"agree": 3, "disagree": 0, "too_close_to_tell": 3}}}, "binding_to_the_vacancy_eV": {"count": 4, "mean": {"r²SCAN": 0.0, "PBEsol": -0.02, "RPBE": 0.0}, "r²SCAN's_range": [-0.06, 0.04], "r²SCAN's_standard_error": 0.02, "methods'_agreement_beyond_0.05_eV": {"on_each_member's_sign": {"agree": 0, "disagree": 0, "too_close_to_tell": 4}, "on_each_pair's_order": {"agree": 1, "disagree": 0, "too_close_to_tell": 5}}}, "barrier_eV": {"count": 4, "mean": {"RPBE": 1.1}, "r²SCAN's_range": [1.48], "r²SCAN's_standard_error": 0.12, "methods'_agreement_beyond_0.05_eV": {"on_each_member's_sign": {"agree": 4, "disagree": 0}, "on_each_pair's_order": {"agree": 5, "disagree": 0, "too_close_to_tell": 1}}}, "activation_over_the_host's_own_atom_eV": {"count": 4, "mean": {"r²SCAN": -0.57, "PBEsol": -0.53, "RPBE": -0.51}, "r²SCAN's_range": [-0.76], "r²SCAN's_standard_error": 0.11, "methods'_agreement_beyond_0.05_eV": {"on_each_member's_sign": {"agree": 4, "disagree": 0}, "on_each_pair's_order": {"agree": 5, "disagree": 0, "too_close_to_tell": 1}}}}}, "hops": [{"hop": 1, "cell": 1, "between_sites_of": "Ta", "barrier_eV": {"r²SCAN": 1.28, "PBEsol": 1.16, "RPBE": 1.1}, "end_over_start_eV": {"r²SCAN": -0.09, "PBEsol": -0.17, "RPBE": -0.08}, "substitution_energy_eV": {"r²SCAN": -0.73, "PBEsol": -0.68, "RPBE": -0.66}, "binding_to_the_vacancy_eV": {"r²SCAN": -0.06, "PBEsol": -0.05, "RPBE": -0.03}, "activation_over_the_host's_own_atom_eV": {"r²SCAN": -0.5, "PBEsol": -0.44, "RPBE": -0.47}, "barrier_of_the_host's_own_atom_eV": {"r²SCAN": 1.83, "PBEsol": 1.65, "RPBE": 1.61}, "vacancy's_formation_energy_with_no_guest_eV": {"r²SCAN": 1.97, "PBEsol": 2.22, "RPBE": 1.62}, "log10_of_the_hop's_rate_per_s": {"100 °C": {"r²SCAN": -4.4, "PBEsol": -2.7, "RPBE": -2.0, "spread": 2.4}, "400 °C": {"r²SCAN": 3.6, "PBEsol": 4.5, "RPBE": 4.9, "spread": 1.3}}, "in_r²SCAN": {"with_no_vacancy": {"distance_from_the_site_Å": 0.0, "neighbours": {"N": {"count": 2, "shortest_Å": 2.0, "mean_Å": 2.06}, "Si": {"count": 3, "shortest_Å": 2.56, "mean_Å": 2.68}, "Ta": {"count": 9, "shortest_Å": 2.87, "mean_Å": 3.22}}, "charge_e": 1.43, "volume_Å³": 10.1, "moment_μB": 0.0}, "at_the_start": {"neighbours": {"N": {"count": 2, "shortest_Å": 1.94, "mean_Å": 2.03}, "Si": {"count": 3, "shortest_Å": 2.63, "mean_Å": 2.72}, "Ta": {"count": 8, "shortest_Å": 2.99, "mean_Å": 3.27}}, "charge_e": 1.49, "volume_Å³": 10.8, "moment_μB": 0.0, "atoms_near": "N -1.46 0.72 -1.06; N 1.26 1.52 0.74; Si -0.52 -0.95 2.40; Si -1.74 -1.96 0.51; Si 2.54 -1.29 0.10; Ta 2.62 1.13 -0.90; Ta -0.05 1.68 2.47; Ta -2.33 1.84 0.61; Ta 0.65 -3.15 -0.39; Ta -0.75 2.35 -2.12; Ta -3.25 -0.39 -0.87; N -1.17 3.32 -0.31; Si 1.66 -2.17 2.31; Ta 0.83 3.48 0.18"}, "at_the_top": {"neighbours": {"N": {"count": 1, "shortest_Å": 1.94, "mean_Å": 1.94}, "Si": {"count": 2, "shortest_Å": 2.58, "mean_Å": 2.81}, "Ta": {"count": 7, "shortest_Å": 2.8, "mean_Å": 3.23}}, "volume_Å³": 12.3, "moment_μB": 0.5, "cell's_moment_μB": 0.6, "moment's_size_in_each_method_μB": {"r²SCAN": 0.4, "PBEsol": 0.0, "RPBE": 0.0}, "atoms_near": "N -1.31 1.42 -0.12; Si -1.66 -1.32 1.48; Ta 0.89 -2.57 0.66; N -2.51 -0.98 -1.36; Si 2.76 -0.68 1.08; Ta 2.49 -0.74 -1.65; Ta -3.21 0.43 -0.02; Ta -0.47 3.03 -1.12; N 1.60 2.23 1.80; Si -0.25 -0.31 3.26; Si 0.42 -0.34 -3.26; Ta 2.84 1.77 0.21; Ta -1.71 -2.78 -0.82; Ta -1.95 2.38 1.66"}, "moving_most_across_the_top": "the guest", "at_the_end": {"neighbours": {"N": {"count": 2, "shortest_Å": 1.98, "mean_Å": 2.04}, "Si": {"count": 3, "shortest_Å": 2.66, "mean_Å": 2.82}, "Ta": {"count": 8, "shortest_Å": 2.91, "mean_Å": 3.13}}, "charge_e": 1.5, "volume_Å³": 10.8, "moment_μB": 0.0}, "jump_Å": 2.43, "neighbours_left_behind": 7, "other_atoms_that_moved_over_1_Å": [], "band": [[0.0, 0.0], [0.1, 0.08], [0.7, 0.88], [1.2, 1.33], [1.7, 0.94], [2.1, 0.15], [2.4, -0.14]], "moved_with_spin": false, "rise_in_the_cell's_pressure_from_start_to_top_GPa": 0.1, "estimated_change_at_a_relaxed_volume_eV": {"barrier": 0.0}}}, {"hop": 2, "cell": 1, "between_sites_of": "Ta", "barrier_eV": {"r²SCAN": 1.48, "PBEsol": 1.52, "RPBE": 1.34}, "end_over_start_eV": {"r²SCAN": 0.46, "PBEsol": 0.41, "RPBE": 0.38}, "substitution_energy_eV": {"r²SCAN": -0.72, "PBEsol": -0.7, "RPBE": -0.7}, "binding_to_the_vacancy_eV": {"r²SCAN": 0.04, "PBEsol": 0.02, "RPBE": 0.03}, "activation_over_the_host's_own_atom_eV": {"r²SCAN": -0.73, "PBEsol": -0.67, "RPBE": -0.65}, "barrier_of_the_host's_own_atom_eV": {"r²SCAN": 2.17, "PBEsol": 2.18, "RPBE": 1.96}, "vacancy's_formation_energy_with_no_guest_eV": {"r²SCAN": 1.05, "PBEsol": 1.35, "RPBE": 0.87}, "log10_of_the_hop's_rate_per_s": {"100 °C": {"r²SCAN": -7.1, "PBEsol": -7.6, "RPBE": -5.2, "spread": 2.4}, "400 °C": {"r²SCAN": 2.1, "PBEsol": 1.8, "RPBE": 3.1, "spread": 1.3}}, "in_r²SCAN": {"with_no_vacancy": {"distance_from_the_site_Å": 0.1, "neighbours": {"N": {"count": 2, "shortest_Å": 2.13, "mean_Å": 2.22}, "Si": {"count": 4, "shortest_Å": 2.61, "mean_Å": 2.79}, "Ta": {"count": 10, "shortest_Å": 2.94, "mean_Å": 3.28}}, "charge_e": 1.36, "volume_Å³": 10.7, "moment_μB": 0.0}, "at_the_start": {"neighbours": {"N": {"count": 2, "shortest_Å": 2.19, "mean_Å": 2.19}, "Si": {"count": 4, "shortest_Å": 2.63, "mean_Å": 2.78}, "Ta": {"count": 8, "shortest_Å": 3.08, "mean_Å": 3.3}}, "charge_e": 1.46, "volume_Å³": 11.1, "moment_μB": 0.0, "atoms_near": "N -0.75 1.62 -1.27; N 0.80 -1.35 1.53; Si -0.93 1.33 2.08; Si -2.39 -0.87 0.95; Si -1.45 -2.35 -0.77; Si 2.75 0.95 0.20; Ta 1.66 0.39 2.56; N 1.72 -2.31 -1.20; Ta 1.14 2.68 -1.28; Ta -0.25 0.70 -3.11; Ta 2.74 -1.58 0.66; Ta -1.61 2.96 0.19; Ta -0.71 -1.20 3.11; Ta 2.60 -0.64 -2.18; N 1.86 1.25 -2.65; Ta 0.28 -2.18 -2.69"}, "at_the_top": {"neighbours": {"N": {"count": 1, "shortest_Å": 1.97, "mean_Å": 1.97}, "Si": {"count": 4, "shortest_Å": 2.47, "mean_Å": 2.66}, "Ta": {"count": 5, "shortest_Å": 3.0, "mean_Å": 3.38}}, "charge_e": 1.46, "volume_Å³": 12.0, "moment_μB": 0.0, "atoms_near": "N 0.85 1.57 -0.84; Si -1.14 -0.93 1.98; Si 0.22 -2.60 -0.31; Si 0.58 1.04 2.47; Si -2.25 1.65 0.15; Ta 0.04 2.91 0.69; N 0.27 -1.13 -2.83; Ta 1.46 0.57 -2.69; Ta -2.29 -2.43 0.14; Si -2.70 -1.01 -2.04; N -0.59 1.47 -3.19"}, "moving_most_across_the_top": "the guest", "at_the_end": {"neighbours": {"N": {"count": 3, "shortest_Å": 2.17, "mean_Å": 2.38}, "Si": {"count": 4, "shortest_Å": 2.61, "mean_Å": 2.67}, "Ta": {"count": 9, "shortest_Å": 2.9, "mean_Å": 3.34}}, "charge_e": 1.49, "volume_Å³": 10.3, "moment_μB": 0.0}, "jump_Å": 2.76, "neighbours_left_behind": 8, "other_atoms_that_moved_over_1_Å": [], "band": [[0.0, 0.0], [0.3, 0.18], [0.7, 0.72], [1.2, 1.26], [1.8, 1.42], [2.3, 0.97], [2.6, 0.59], [2.8, 0.42]], "moved_with_spin": false, "rise_in_the_cell's_pressure_from_start_to_top_GPa": 0.68, "estimated_change_at_a_relaxed_volume_eV": {"barrier": 0.01}}}, {"hop": 3, "cell": 2, "between_sites_of": "Ta", "barrier_eV": {"RPBE": 1.03}, "end_over_start_eV": {"r²SCAN": 0.63, "PBEsol": 0.6, "RPBE": 0.53}, "substitution_energy_eV": {"r²SCAN": -0.98, "PBEsol": -0.91, "RPBE": -0.91}, "binding_to_the_vacancy_eV": {"r²SCAN": 0.0, "PBEsol": -0.02, "RPBE": 0.0}, "activation_over_the_host's_own_atom_eV": {"r²SCAN": -0.28, "PBEsol": -0.24, "RPBE": -0.27}, "barrier_of_the_host's_own_atom_eV": {"r²SCAN": 1.39, "PBEsol": 1.46, "RPBE": 1.3}, "vacancy's_formation_energy_with_no_guest_eV": {"r²SCAN": 1.2, "PBEsol": 1.54, "RPBE": 0.99}, "log10_of_the_hop's_rate_per_s": {"100 °C": {"r²SCAN": -2.1, "PBEsol": -3.3, "RPBE": -1.0, "spread": 2.3}, "400 °C": {"r²SCAN": 4.9, "PBEsol": 4.2, "RPBE": 5.5, "spread": 1.3}}, "in_r²SCAN": {"with_no_vacancy": {"distance_from_the_site_Å": 0.0, "neighbours": {"N": {"count": 3, "shortest_Å": 2.11, "mean_Å": 2.14}, "Si": {"count": 3, "shortest_Å": 2.49, "mean_Å": 2.63}, "Ta": {"count": 8, "shortest_Å": 2.74, "mean_Å": 3.2}}, "charge_e": 1.51, "volume_Å³": 9.3, "moment_μB": 0.0}, "at_the_start": {"neighbours": {"N": {"count": 3, "shortest_Å": 1.96, "mean_Å": 2.14}, "Si": {"count": 3, "shortest_Å": 2.57, "mean_Å": 2.64}, "Ta": {"count": 8, "shortest_Å": 2.99, "mean_Å": 3.38}}, "charge_e": 1.63, "volume_Å³": 9.9, "moment_μB": 0.0, "atoms_near": "N 0.33 -1.88 -0.43; N 2.06 0.29 -0.47; N -1.30 1.54 1.16; Si -0.53 1.41 -2.09; Si 0.43 -0.40 2.52; Si -2.16 -0.30 -1.67; Ta 2.37 1.16 1.41; Ta 2.17 -1.53 -1.47; Ta 1.85 2.16 -1.51; N 1.52 2.88 0.51; Ta -3.17 0.76 0.84; Ta -0.92 -2.80 -1.87; Ta 0.10 2.82 2.17"}, "at_the_top": {"neighbours": {"N": {"count": 2, "shortest_Å": 1.91, "mean_Å": 2.3}, "Si": {"count": 3, "shortest_Å": 2.49, "mean_Å": 2.65}, "Ta": {"count": 4, "shortest_Å": 2.96, "mean_Å": 3.21}}, "charge_e": 1.52, "volume_Å³": 11.3, "moment_μB": 0.0, "atoms_near": "N 1.34 -0.82 -1.09; Si 1.41 0.67 1.94; Si -1.17 0.65 -2.32; N -0.43 2.57 0.71; Si 0.62 -1.74 2.06; N -1.44 -2.23 -1.06; Ta -2.28 1.86 0.33; Ta 0.02 -1.80 -2.52; Ta 2.11 -2.43 -0.05; N -3.21 -0.21 0.31; Si 0.43 2.40 -2.53; Ta -0.76 1.79 2.99"}, "moving_most_across_the_top": "the guest", "at_the_end": {"neighbours": {"N": {"count": 2, "shortest_Å": 1.98, "mean_Å": 2.06}, "Si": {"count": 3, "shortest_Å": 2.59, "mean_Å": 2.73}, "Ta": {"count": 7, "shortest_Å": 2.89, "mean_Å": 3.26}}, "charge_e": 1.51, "volume_Å³": 10.8, "moment_μB": 0.0}, "jump_Å": 2.25, "neighbours_left_behind": 8, "other_atoms_that_moved_over_1_Å": [], "band": [[0.0, 0.0], [0.2, 0.28], [0.6, 0.81], [1.1, 1.01], [1.5, 1.15], [1.9, 0.88], [2.2, 0.59]], "moved_with_spin": false, "rise_in_the_cell's_pressure_from_start_to_top_GPa": 0.15, "estimated_change_at_a_relaxed_volume_eV": {"barrier": 0.0}}}, {"hop": 4, "cell": 3, "between_sites_of": "Ta", "barrier_eV": {"PBEsol": 0.83, "RPBE": 0.92}, "end_over_start_eV": {"PBEsol": 0.3, "RPBE": 0.23}, "substitution_energy_eV": {"r²SCAN": -0.7, "PBEsol": -0.64, "RPBE": -0.65}, "binding_to_the_vacancy_eV": {"r²SCAN": 0.01, "PBEsol": -0.03, "RPBE": 0.02}, "activation_over_the_host's_own_atom_eV": {"r²SCAN": -0.76, "PBEsol": -0.75, "RPBE": -0.66}, "barrier_of_the_host's_own_atom_eV": {"r²SCAN": 1.68, "PBEsol": 1.61, "RPBE": 1.57}, "log10_of_the_hop's_rate_per_s": {"100 °C": {"r²SCAN": 0.4, "PBEsol": 1.7, "RPBE": 0.4, "spread": 1.3}, "400 °C": {"r²SCAN": 6.2, "PBEsol": 7.0, "RPBE": 6.2, "spread": 0.8}}, "in_r²SCAN": {"with_no_vacancy": {"distance_from_the_site_Å": 0.1, "neighbours": {"N": {"count": 2, "shortest_Å": 2.0, "mean_Å": 2.16}, "Si": {"count": 4, "shortest_Å": 2.63, "mean_Å": 2.84}, "Ta": {"count": 9, "shortest_Å": 2.68, "mean_Å": 3.25}}, "charge_e": 1.33, "volume_Å³": 10.5, "moment_μB": 0.0}, "at_the_start": {"neighbours": {"N": {"count": 2, "shortest_Å": 1.99, "mean_Å": 2.15}, "Si": {"count": 4, "shortest_Å": 2.64, "mean_Å": 2.8}, "Ta": {"count": 7, "shortest_Å": 2.9, "mean_Å": 3.26}}, "charge_e": 1.41, "volume_Å³": 11.4, "moment_μB": 0.0, "atoms_near": "N 0.65 0.38 -1.84; N 1.13 1.99 0.35; Si 1.06 -0.26 2.40; Si -2.59 -1.13 0.15; Si -1.97 -0.41 -2.03; Si -0.90 -2.60 0.83; Ta 1.63 -2.29 0.73; Ta -0.65 1.94 -2.16; Ta 2.56 -0.17 -1.56; Ta 0.41 2.27 2.37; N -1.16 3.15 -0.55; Ta -1.84 0.24 2.94; Ta -1.03 -2.94 -1.65; N -1.84 2.10 2.19"}, "at_the_top": {"neighbours": {"N": {"count": 3, "shortest_Å": 2.07, "mean_Å": 2.2}, "Si": {"count": 3, "shortest_Å": 2.66, "mean_Å": 2.75}, "Ta": {"count": 6, "shortest_Å": 2.86, "mean_Å": 3.14}}, "charge_e": 1.53, "volume_Å³": 10.6, "moment_μB": 0.0}, "moving_most_across_the_top": "the guest", "at_the_end": {"neighbours": {"N": {"count": 2, "shortest_Å": 2.04, "mean_Å": 2.05}, "Si": {"count": 3, "shortest_Å": 2.45, "mean_Å": 2.67}, "Ta": {"count": 8, "shortest_Å": 2.87, "mean_Å": 3.19}}, "charge_e": 1.42, "volume_Å³": 10.8, "moment_μB": 0.0}, "jump_Å": 2.57, "neighbours_left_behind": 8, "other_atoms_that_moved_over_1_Å": [], "band": [[0.0, 0.0], [0.3, 0.11], [0.8, 0.37], [1.1, 0.32], [1.2, 0.34], [1.4, 0.61], [1.9], [2.3, 0.86], [2.5, 0.65], [2.6, 0.6]], "moved_with_spin": false, "rise_in_the_cell's_pressure_from_start_to_top_GPa": -0.12, "estimated_change_at_a_relaxed_volume_eV": {"barrier": 0.0}}}], "run_times": ["r²SCAN relaxations and elastic bands in our DFT code, for a hop into a vacancy, 4 runs (109 atoms): 32 to 40 s each on one H200.", "searches for lower electronic states, and single points in r²SCAN, PBEsol and RPBE, in our DFT code, 7 runs (109 to 110 atoms): 40 to 133 s each on one H200.", "a search for paths on the learned potential PET-MAD-S 1.6, 4 runs (109 atoms): 628 to 872 s each on 4 vCPUs (AMD EPYC).", "r²SCAN relaxations and elastic bands in our DFT code, for a hop into a vacancy, 4 runs (109 atoms): 670 to 754 s each on 16 vCPUs (AMD EPYC, Intel Xeon).", "searches for lower electronic states, and single points in r²SCAN, PBEsol and RPBE, in our DFT code, 8 runs (109 to 110 atoms): 1,531 to 8,751 s each on 16 vCPUs (AMD EPYC 9755, Intel Xeon, Intel Xeon 6975P-C).", "r²SCAN relaxations in our DFT code, of a guest on the host's site, 4 runs (110 atoms): 190 to 268 s each on 8 vCPUs (AMD EPYC).", "r²SCAN relaxation of an element's crystal in our DFT code, 2 runs (1 to 2 atoms): 11 to 12 s each on 8 vCPUs (AMD EPYC).", "PBEsol relaxation of an element's crystal in our DFT code, 2 runs (1 to 2 atoms): 8 s each on 8 vCPUs (AMD EPYC).", "RPBE relaxation of an element's crystal in our DFT code, 2 runs (1 to 2 atoms): 8 to 9 s each on 8 vCPUs (AMD EPYC)."]}